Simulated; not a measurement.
{"formula": "KHg(BC3N3)(CN)", "space_group": "P2_1/c", "property": "relaxed structure and formation energy", "method": {"name": "r²SCAN", "program": "dft", "known_error": "On compounds other than oxides and halides in our tests, it missed measured formation enthalpies by 0.06 eV per atom and volumes by 1.6% on average. Its competing phases and elements may have used any of our builds. Put on one zero, their energies agreed within 0.13 meV per atom in nine of ten, but about one magnetic run in fifty ended in another state."}, "notes": ["A learned potential took the relaxation's first steps, and DFT finished it. No distortion of lower symmetry was looked for, except any that an order of spins or orbitals brings, so the crystal may be unstable against one.", "The values with spin–orbit coupling rest on a further run, with no atom moved. All the others leave it out.", "The hull is built from a list of measured and predicted phases of these elements, in the same method. Most of those were relaxed by a learned potential and then loosely by DFT, which in a few left the potential's cell as it was.", "A label such as C1 counts that element's sites, in the structure's order.", "Our list of phases has no other structure of this formula, so none was compared.", "The gap in r²SCAN is typically 20 to 30% too narrow, by our tests."], "values": {"formation_energy_eV_per_atom": 0.043, "energy_above_hull_meV_per_atom": 433, "cohesive_energy_eV_per_atom": 5.15, "band_gap_eV": 4.52, "gap_is_direct": false, "least_direct_gap_eV": 4.55, "density_g_per_cm3": 2.78, "volume_Å3_per_atom": 19.24, "magnetic_order": "none", "formation_energy_with_spin_orbit_eV_per_atom": 0.04, "band_gap_with_spin_orbit_eV": 4.48, "least_direct_gap_with_spin_orbit_eV": 4.52, "dimensions_of_bonding": 3, "is_polar": false, "nearest_neighbours_Å": {"C–N": 1.16, "B–C": 1.56, "Hg–C": 2.11, "K–N": 2.82}, "neighbours": {"K": "6 N at 2.82 to 2.95 Å and 1 C at 3.28 Å [2 more C at 3.61 to 3.71 Å]", "Hg": "1 C at 2.11 Å and 1 B at 2.20 Å (C–Hg–B 172°) [3 more C at 3.04 to 3.06 Å]", "B": "3 C at 1.56 Å and 1 Hg at 2.20 Å", "C1 and C4": "1 N at 1.16 Å and 1 B at 1.56 Å (N–C–B 176 to 177°)", "C2": "1 N at 1.16 Å, 1 B at 1.56 Å (N–C–B 177°) and 1 K at 3.28 Å", "C3": "1 N at 1.16 Å and 1 Hg at 2.11 Å (N–C–Hg 172°)", "N1 and N3": "1 C at 1.16 Å and 2 K at 2.82 to 2.95 Å", "N2 and N4": "1 C at 1.16 Å and 1 K at 2.85 to 2.89 Å"}, "shortest_distances_of_other_pairs_Å": {"K–K": 3.87}, "lowest_mixture_of_other_formulas": [{"formula": "KC2N3", "space_group": "P2_1/c", "share_of_atoms": 0.545, "formation_energy_eV_per_atom": -0.256, "structure_is_from": "the Materials Project"}, {"formula": "BN", "space_group": "P6_3/mmc", "share_of_atoms": 0.182, "formation_energy_eV_per_atom": -1.379, "structure_is_from": "the Materials Project"}, {"formula": "C", "share_of_atoms": 0.182}, {"formula": "Hg", "share_of_atoms": 0.091}], "energy_above_that_mixture_meV_per_atom": 433}, "structure": {"cell": {"a": 8.838, "b": 12.255, "c": 8.72, "beta": 116.31}, "sites": [["K", "4e", 0.0864, 0.1403, 0.1028], ["Hg", "4e", 0.4596, 0.6852, 0.5549], ["B", "4e", 0.3684, 0.0741, 0.7467], ["C", "4e", 0.2347, 0.0354, 0.807], ["C", "4e", 0.2862, 0.1406, 0.5771], ["C", "4e", 0.2901, 0.7248, 0.8406], ["C", "4e", 0.4743, 0.5254, 0.2368], ["N", "4e", 0.1408, 0.0059, 0.8577], ["N", "4e", 0.2018, 0.6838, 0.712], ["N", "4e", 0.2264, 0.1944, 0.4555], ["N", "4e", 0.4462, 0.1008, 0.2619]], "relaxed_in": "r²SCAN", "before_relaxation": {"source": "a calculated one from the Materials Cloud three-dimensional crystals database, as copied in the data set Massive Atomic Diversity", "space_group": "P2_1/c", "cell": {"a": 8.769, "b": 12.134, "c": 8.722, "beta": 116.68}, "sites": [["K", "4e", 0.0859, 0.1412, 0.1005], ["Hg", "4e", 0.4615, 0.6865, 0.5578], ["B", "4e", 0.3668, 0.0733, 0.7456], ["C", "4e", 0.2322, 0.0359, 0.806], ["C", "4e", 0.2851, 0.1392, 0.5749], ["C", "4e", 0.2943, 0.7254, 0.8417], ["C", "4e", 0.4734, 0.5275, 0.2384], ["N", "4e", 0.136, 0.0072, 0.8564], ["N", "4e", 0.2066, 0.6855, 0.7092], ["N", "4e", 0.2253, 0.1929, 0.4506], ["N", "4e", 0.4469, 0.1048, 0.2605]]}}, "notes_on_the_results": {"notes": ["The formation energy is relative to bcc K, solid Hg, α-rhombohedral B, graphite and N₂ molecules.", "No moments survive from a start with parallel spins.", "The band gap is indirect, from Γ to the zone-boundary point k = (0.5, 0, 0). The least direct gap lies at the zone-boundary point k = (0.5, 0, 0). Here k is in the reciprocal axes of the conventional cell."]}, "run_times": {"relaxation_and_ground_state": ["The learned potential PET-MAD, first guess at the structure, which DFT may not use (44 atoms): 13 s on 4 vCPUs (AMD EPYC).", "r²SCAN single point, 2 runs (44 atoms): 17 s (12 k-points, spin-polarised) and 31 s (48 k-points) on 16 vCPUs (Intel Xeon).", "r²SCAN single point (44 atoms, 8 k-points): 42 s on 4 vCPUs (Intel Xeon).", "r²SCAN relaxation (44 atoms, 12 k-points, 6 steps): 35 s on 16 vCPUs (Intel Xeon).", "r²SCAN single point with band energies, 3 runs (44 atoms, 12 k-points): from 24 s (bands at 30 k-points) to 46 s (bands at 49 k-points) on 16 vCPUs (Intel Xeon), summing to 1.7 min.", "r²SCAN+SOC single point with band energies (44 atoms, 8 k-points, bands at 13 k-points): 32 s on 16 vCPUs (Intel Xeon).", "Together these used 61 vCPU-minutes."]}}